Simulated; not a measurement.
{"formula": "Ca8Ag2Si", "space_group": "Cm", "property": "plasma frequency and Fermi velocity", "method": {"name": "r²SCAN", "program": "The DFT code and BoltzTraP2 26.3.1", "known_error": "In our tests on 28 metals, its plasma frequencies missed the measured ones by 13% in the median and were mostly too high, most of all in the magnets Fe and FeSn, at 1.7 and 2.6 times the measured."}, "notes": ["BoltzTraP2 interpolated the bands from 1208 irreducible k-points. The sums over the Fermi surface are at 300 K, without spin–orbit coupling. The plasma frequency is Drude's, unscreened. All electrons are taken to have one mean free path λ, which isn't calculated. Correlations that make electrons heavier are left out.", "These are the figures of the magnetic order that is given, and can change much with that order."], "caution": "The crystal's structure or ground state is in some doubt; see the notes after the results.", "values": {"plasma_frequency_eV": 1.57, "rms_fermi_velocity_1e5_m_per_s": 2.21, "resistivity_times_mean_free_path_1e-16_ohm_m2": 49.0, "lowest_plasma_frequency_eV": 1.27, "highest_plasma_frequency_eV": 1.72, "resistivity_times_mean_free_path_along_best_axis_1e-16_ohm_m2": 41.4, "resistivity_times_mean_free_path_along_worst_axis_1e-16_ohm_m2": 68.9, "spin_polarisation_of_current_percent": 38}, "structure": {"cell": {"a": 8.853, "b": 13.621, "c": 6.659, "beta": 112.43}, "sites": [["Ca", "2a", 0, 0, 0], ["Ca", "2a", 0.3043, 0, 0.6296], ["Ca", "4b", 0.1347, 0.3028, 0.788], ["Ca", "4b", 0.3637, 0.3738, 0.3961], ["Ca", "4b", 0.4339, 0.1318, 0.1737], ["Ag", "4b", 0.1751, 0.1876, 0.3532], ["Si", "2a", 0.6465, 0, 0.0173]], "relaxed_in": "r²SCAN", "starting_structure": "a calculated one from the Alexandria database"}, "ground_state": {"method": "r²SCAN", "program": "dft", "energy_above_hull_meV_per_atom": 100, "magnetic_order": "ferromagnetic"}, "notes_on_the_results": {"notes": ["The plasma frequency is 1.72 eV along b, 1.66 at 18° from [10−1] and 1.27 along [101], with a root mean square of 1.57.", "The resistivity times λ is 41.4 × 10⁻¹⁶ Ω m² along b, 44.3 at 18° from [10−1] and 68.9 along [101], with a harmonic mean of 49.0.", "The mean plasma frequency is 1.30 eV for the majority spin and 0.87 eV for the minority spin, which add in squares. In these sums the two spins have 0.50 and 0.15 states per eV and atom, with root-mean-square velocities of 2.09 and 2.59 × 10⁵ m/s. With one relaxation time, the current's spin polarisation is 38%, in favour of the majority spin.", "The remaining notes are on the crystal's structure and ground state.", "DFT often gives a metal weak moments that the real one lacks, so this one's may not be real."]}, "run_times": {"this_property": ["r²SCAN single point with band energies, 8 runs (11 atoms, 240 k-points, spin-polarised): from 79 s (bands at 69 k-points) to 5.7 min (bands at 320 k-points) on 16 vCPUs, summing to 27 min.", "BoltzTraP2, band interpolation and Boltzmann transport, 4 runs (11 atoms, 13 bands): from 4 s (69 irreducible k-points) to 11 s (1,208 irreducible k-points) on 4 vCPUs (AMD EPYC), summing to 23 s.", "Together these used 7.3 vCPU-hours."]}}